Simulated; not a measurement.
{"material": "amorphous Al₆₁Zr₃₀Si₉ oxide", "family": "amorphous high-κ oxides", "design": {"base": "Al", "second": "Si", "second_percent": 9, "third": "Zr", "third_percent": 30, "fourth": null, "fourth_percent": 0, "nitrogen": 0}, "nominal_atomic_percent": {"Al": 22.63, "O": 62.89, "Si": 3.34, "Zr": 11.13}, "method": "One cell of this glass, which learned potentials quenched from the melt and DFT then relaxed. One cell's values scatter about the glass's. Springs kept the hot anions from pairing. So fast a quench leaves more disorder than a real glass has, and the composition may really crystallise or unmix. VASP then calculated the cells in r²SCAN+rVV10 at one k-point, without spin. A cell counts as relaxed if no force is over 0.15 eV/Å. A learned potential proposes how the ions follow a strain or a field, and directions in which it slides are pinned. That can leave one cell's modulus a fifth too high. The moduli are Voigt's averages, an upper bound. Neighbours are counted within 1.32 times the cation's usual distance to its three nearest anions, and their means are over the cations. The mean bond length averages each kind of bond's median. The formation energy is from the elements' crystals and molecules, whose runs had their own cutoff and k-meshes, with no correction. The electrons' responses are plain r²SCAN's. The spectrum is of independent electrons on a finer mesh, with the empty bands raised by HSE06's shift. Tauc's line is fitted where α is 30,000 to 200,000 per cm, and no gap is given where it ends well below the cells' lowest transitions. The index is at 633 nm, from ε∞ in a finite field, with that spectrum's dispersion.", "check_against_measurements": {"summary": "Against measurements on dense films and bulk glasses of oxides and oxynitrides, this method's mean error, and its root-mean-square error in a change, were: density 1% low and 5% (45 cases); Young's modulus 18% low and 21% (29 cases); index 1% high and 3% (34 cases); dielectric constant κ 3% low and 37% (76 cases); Tauc gap 13% low and 23% (31 cases, and 1 with no value). Over amorphous materials of all sorts, they were 1% high and 2% for 50 bond lengths, and 1% high and 13% for 53 coordination numbers. No formation energy or thermal conductivity was compared.", "properties": {"density": {"bar": "met", "least_change_taken_as_resolved": "12%"}, "Young's modulus": {"bar": "missed, with an error in a change of 21% (23% among films), against a bar of 11% and 64% for predicting no change", "least_change_taken_as_resolved": "26%"}, "refractive index": {"bar": "missed, with an error in a change of 4.1% among films, against a bar of 3.5% and 19% for predicting no change", "least_change_taken_as_resolved": "7%"}, "dielectric constant κ": {"bar": "missed, with an error in a change of 37% (45% among films), against a bar of 15% and 90% for predicting no change", "least_change_taken_as_resolved": "57%"}, "Tauc gap": {"bar": "missed, with an error in a change of 23%, against a bar of 9% and 39% for predicting no change", "least_change_taken_as_resolved": "26%"}, "mean bond length": {"bar": "missed, with an error in a change of 2.7% among films, against a bar of 2% and 22% for predicting no change", "least_change_taken_as_resolved": "4%"}, "mean coordination number": {"bar": "missed, with an error in a change of 13% (15% among films), against a bar of 10% and 69% for predicting no change", "least_change_taken_as_resolved": "17%"}}}, "known_limit": "In the comparison with measurements, five of nine films with much La or Zr had a calculated κ of 1.6 to 1.8 times the measured one, though two of LaLuO₃ had a third too little. So a rise in κ that comes from adding either may not be real.", "atoms_in_the_cell": {"Al": 22, "O": 61, "Si": 3, "Zr": 11}, "density_g_per_cm3": 3.859, "youngs_modulus_gpa": 132.988, "mean_coordination": 5.0, "mean_bond_length_angstrom": 1.918, "formation_energy_ev_per_atom": -3.31, "bulk_modulus_gpa": 114.586, "shear_modulus_gpa": 50.892, "failures": [], "structure_from_the_learned_potential": {"cubic_cell_side_angstrom": 10.473, "positions_angstrom": {"Al": [[6.748, 2.948, 10.33], [5.772, 3.407, 5.488], [8.723, 4.61, 5.781], [2.617, 4.309, 8.115], [4.093, 0.187, 2.032], [10.39, 4.286, 8.402], [9.44, 8.58, 8.062], [3.937, 5.869, 5.543], [8.533, 4.589, 1.022], [4.311, 8.229, 3.384], [0.409, 10.199, 3.004], [2.012, 6.021, 10.406], [6.848, 6.573, 4.328], [5.475, 0.289, 5.38], [3.739, 1.914, 9.795], [3.234, 3.129, 3.817], [4.006, 4.226, 0.758], [6.451, 6.497, 1.634], [2.552, 0.589, 4.861], [8.602, 0.584, 6.058], [4.295, 9.753, 7.617], [7.284, 4.657, 8.147]], "O": [[7.402, 8.231, 4.909], [6.361, 3.107, 8.489], [8.496, 6.054, 4.843], [8.485, 9.573, 9.198], [9.342, 9.332, 3.546], [6.379, 2.781, 4.003], [0.473, 8.4, 8.951], [5.144, 9.703, 4.004], [8.237, 6.274, 1.499], [0.702, 6.58, 1.042], [9.408, 9.577, 6.54], [8.326, 7.448, 7.329], [5.54, 1.884, 6.313], [5.026, 2.789, 0.162], [10.071, 2.899, 9.417], [2.812, 7.524, 9.786], [5.981, 9.761, 6.721], [7.666, 1.377, 10.177], [7.839, 4.391, 9.884], [5.13, 0.771, 8.728], [10.038, 1.565, 6.633], [3.543, 5.079, 9.552], [7.2, 3.426, 1.593], [4.487, 3.671, 2.492], [0.493, 0.611, 10.023], [5.61, 6.456, 5.568], [9.907, 3.576, 5.079], [9.001, 4.813, 7.54], [5.873, 0.032, 1.636], [10.091, 4.015, 1.395], [6.466, 5.275, 3.153], [8.07, 9.086, 1.404], [0.655, 9.224, 1.514], [1.93, 4.259, 3.534], [2.943, 5.682, 6.978], [1.039, 3.701, 7.154], [6.099, 7.786, 0.462], [3.168, 2.686, 8.365], [2.67, 9.68, 8.388], [3.299, 0.492, 0.387], [0.07, 7.071, 3.52], [6.148, 6.055, 8.252], [3.445, 9.001, 2.102], [2.979, 5.65, 1.396], [7.377, 0.479, 4.769], [3.502, 1.325, 3.418], [5.528, 8.687, 8.839], [3.351, 6.87, 4.12], [5.998, 7.612, 2.985], [7.052, 4.239, 6.28], [2.543, 3.049, 0.547], [0.417, 1.342, 2.419], [1.147, 5.364, 9.002], [3.984, 7.989, 7.011], [7.693, 1.169, 7.493], [1.417, 9.891, 4.361], [0.577, 7.415, 6.41], [1.851, 2.197, 5.169], [5.463, 5.422, 0.661], [4.191, 4.096, 5.117], [3.753, 0.134, 6.029]], "Si": [[6.104, 3.731, 2.769], [0.515, 2.738, 5.938], [6.152, 1.659, 7.807]], "Zr": [[1.775, 6.036, 2.931], [9.539, 7.891, 5.21], [0.678, 2.455, 0.849], [9.738, 7.781, 1.787], [6.379, 7.806, 6.969], [4.876, 6.769, 9.636], [1.864, 9.529, 10.26], [6.738, 9.673, 10.362], [9.278, 1.093, 8.979], [2.091, 7.622, 7.679], [7.154, 9.594, 3.215]]}}, "structure_relaxed_by_dft": {"cubic_cell_side_angstrom": 10.457, "positions_angstrom": {"Al": [[6.745, 2.943, 10.308], [5.751, 3.405, 5.48], [8.702, 4.59, 5.768], [2.614, 4.297, 8.097], [4.087, 0.195, 2.023], [10.369, 4.272, 8.399], [9.418, 8.55, 8.05], [3.924, 5.874, 5.54], [8.536, 4.588, 1.012], [4.302, 8.212, 3.376], [0.4, 10.191, 3.02], [2.005, 6.007, 10.389], [6.839, 6.56, 4.316], [5.478, 0.288, 5.375], [3.735, 1.914, 9.775], [3.224, 3.129, 3.81], [3.999, 4.216, 0.758], [6.445, 6.49, 1.628], [2.558, 0.585, 4.859], [8.595, 0.586, 6.046], [4.29, 9.734, 7.604], [7.269, 4.655, 8.128]], "O": [[7.387, 8.217, 4.896], [6.35, 3.107, 8.476], [8.48, 6.032, 4.833], [8.463, 9.551, 9.176], [9.324, 9.33, 3.549], [6.36, 2.772, 3.997], [0.469, 8.389, 8.941], [5.133, 9.685, 4.001], [8.227, 6.267, 1.492], [0.693, 6.595, 1.013], [9.38, 9.557, 6.535], [8.304, 7.418, 7.322], [5.538, 1.882, 6.3], [5.025, 2.782, 0.164], [10.062, 2.884, 9.409], [2.806, 7.505, 9.773], [5.985, 9.754, 6.721], [7.662, 1.38, 10.147], [7.828, 4.397, 9.864], [5.128, 0.764, 8.724], [10.037, 1.548, 6.64], [3.536, 5.061, 9.538], [7.205, 3.42, 1.585], [4.478, 3.664, 2.486], [0.5, 0.608, 10.037], [5.598, 6.441, 5.55], [9.882, 3.548, 5.073], [8.986, 4.791, 7.524], [5.861, 0.037, 1.633], [10.099, 4.027, 1.389], [6.46, 5.269, 3.141], [8.064, 9.089, 1.396], [0.659, 9.229, 1.53], [1.913, 4.248, 3.527], [2.935, 5.678, 6.974], [1.04, 3.697, 7.147], [6.111, 7.769, 0.45], [3.18, 2.677, 8.334], [2.664, 9.649, 8.369], [3.294, 0.495, 0.383], [0.054, 7.064, 3.502], [6.128, 6.041, 8.235], [3.442, 8.987, 2.086], [2.957, 5.625, 1.393], [7.363, 0.479, 4.767], [3.494, 1.323, 3.409], [5.496, 8.671, 8.823], [3.339, 6.86, 4.111], [5.986, 7.602, 2.975], [7.031, 4.233, 6.271], [2.545, 3.039, 0.543], [0.385, 1.355, 2.449], [1.143, 5.347, 8.991], [3.985, 7.975, 6.968], [7.691, 1.179, 7.477], [1.418, 9.869, 4.368], [0.565, 7.397, 6.405], [1.856, 2.19, 5.163], [5.441, 5.419, 0.669], [4.175, 4.099, 5.11], [3.757, 0.14, 6.026]], "Si": [[6.099, 3.723, 2.758], [0.521, 2.727, 5.934], [6.147, 1.654, 7.796]], "Zr": [[1.758, 6.028, 2.925], [9.52, 7.872, 5.196], [0.683, 2.445, 0.864], [9.713, 7.78, 1.768], [6.36, 7.791, 6.95], [4.865, 6.756, 9.624], [1.865, 9.502, 10.266], [6.725, 9.662, 10.337], [9.283, 1.08, 8.957], [2.085, 7.623, 7.666], [7.145, 9.591, 3.21]]}}, "run_times": ["melt and quench on the learned potential PET-MAD-S 1.6 (with VASP's single points, to correct its pressure), 6 runs (97 to 102 atoms): 6,786 to 7,169 s each on 4 vCPUs (AMD EPYC).", "r²SCAN+rVV10 relaxation in VASP, 6 runs (97 to 102 atoms): 327 to 1,532 s each on 16 vCPUs (AMD EPYC, Intel Xeon).", "r²SCAN response to a field in VASP, 4 runs (97 to 102 atoms): 1,428 to 1,851 s each on 16 vCPUs (AMD EPYC).", "r²SCAN+rVV10 force constants in VASP, 4 runs (97 to 102 atoms): 467 to 565 s each on 16 vCPUs (AMD EPYC).", "r²SCAN+rVV10 elastic constants in VASP, 6 runs (97 to 102 atoms): 623 to 1,014 s each on 16 vCPUs (AMD EPYC).", "HSE06 levels in VASP, 4 runs (97 to 102 atoms): 145 to 217 s each on 16 vCPUs (AMD EPYC, Intel Xeon).", "r²SCAN optical spectrum in VASP, 4 runs (97 to 102 atoms): 397 to 754 s each on 16 vCPUs (AMD EPYC, Intel Xeon)."]}